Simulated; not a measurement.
{"formula": "GaAlTeS", "space_group": "P3m1", "property": "electronic permittivity and Born charges", "method": {"name": "HSE06 perturbation theory, with the ions held, on the structure from r²SCAN+rVV10", "program": "dft", "known_error": "In our tests of HSE06 on 19 crystals without moments, the electronic permittivity was typically 2% from the measured one, and at worst 35% too low."}, "notes": ["The indices and the reflectance, at normal incidence, hold well below the gap and above the vibrations, and the polarisability is by Clausius and Mossotti's relation. A single permittivity is a mean over directions, and the single index and the reflectance follow from the mean electronic permittivity. The principal indices are listed lowest first, and the birefringence is their spread.", "Tensors have x along a and y in the plane of a and b, and a Born tensor is that of the atom at its site's listed position, with a row for each direction of the field.", "The structure's stability wasn't tested in HSE06.", "The values leave out spin–orbit coupling.", "The remaining notes are on the crystal's structure and ground state.", "The gap in r²SCAN+rVV10 is typically 20 to 30% too narrow, by our tests.", "With spin–orbit coupling a gap in r²SCAN+rVV10 is usually too narrow, so it needn't be nearer the real one than the gap without."], "caution": "Some of these results are doubtful; see the notes after them.", "values": {"electronic_permittivity": 6.66, "refractive_index": 2.58, "principal_refractive_indices": [2.278, 2.718, 2.718], "birefringence": 0.44, "reflectance_below_the_gap": 0.195, "electronic_polarisability_Å3_per_formula_unit": 16.3, "electronic_permittivity_tensor": [[7.39, 0, 0], [0, 7.39, 0], [0, 0, 5.19]], "born_charges_e": [{"site": "Ga", "mean": 1.44, "tensor": [[1.94, 0, 0], [0, 1.94, 0], [0, 0, 0.43]]}, {"site": "Al", "mean": 2.11, "tensor": [[2.45, 0, 0], [0, 2.45, 0], [0, 0, 1.41]]}, {"site": "Te", "mean": -1.49, "tensor": [[-1.9, 0, 0], [0, -1.9, 0], [0, 0, -0.67]]}, {"site": "S", "mean": -2.05, "tensor": [[-2.49, 0, 0], [0, -2.49, 0], [0, 0, -1.18]]}]}, "structure": {"cell": {"a": 3.842, "c": 8.163}, "sites": [["Ga", "1a", 0, 0, 0], ["Al", "1a", 0, 0, 0.3016], ["Te", "1b", "1/3", "2/3", 0.8325], ["S", "1c", "2/3", "1/3", 0.4104]], "relaxed_in": "r²SCAN+rVV10", "starting_structure": "a calculated one from the Alexandria database"}, "ground_state": {"method": "r²SCAN+rVV10", "program": "dft", "energy_above_hull_meV_per_atom": 107, "magnetic_order": "none"}, "notes_on_the_results": {"notes": ["Those differ slightly, which adds to the error of any difference between the runs, and can by itself fail a check.", "The field's first k-mesh was too coarse, so HSE06's response is from a finer one.", "Where the gap without exact exchange is narrow or closed, as it is here, HSE06's electronic permittivity can be far off."]}, "run_times": {"this_property": ["HSE06 single point (4 atoms, 72 k-points): 9 s on 16 vCPUs (Intel Xeon).", "HSE06 DFPT permittivity and Born charges with their ground state (4 atoms, 72 k-points): 2.1 min on 16 vCPUs (Intel Xeon).", "r²SCAN DFPT permittivity and Born charges with their ground state (4 atoms, 72 k-points): 15 s on 4 vCPUs (AMD EPYC).", "r²SCAN DFPT permittivity and Born charges with their ground state (4 atoms, 243 k-points, further k-points of its own for the field's response): 36 s on 4 vCPUs (AMD EPYC).", "HSE06 DFPT permittivity and Born charges with their ground state (4 atoms, 405 k-points, further k-points of its own for the field's response): 50 s on 32 vCPUs (AMD EPYC).", "Together these used 66 vCPU-minutes."]}}